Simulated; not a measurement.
{"material": "amorphous Ge₇₉Bi₂₁ oxide", "family": "optical oxide films and glasses", "design": {"base": "Ge", "second": "Bi", "second_percent": 21, "third": null, "third_percent": 0, "fourth": null, "fourth_percent": 0}, "nominal_atomic_percent": {"Bi": 7.25, "Ge": 27.29, "O": 65.46}, "method": "The learned potential PET-MAD-S 1.6 cooled 6 melts of about 100 atoms (starting temperature 3300 to 3600 K) at 74 to 80 K/ps, with its pressure corrected to DFT's, to 45% of their starting temperature, and then to 300 K in a few ps. r²SCAN+rVV10 then relaxed each glass's atoms and volume at 0 K. Springs kept the hot anions from pairing. So fast a quench leaves more disorder than a real glass has, and the composition may really crystallise or unmix. VASP then calculated the cells in r²SCAN+rVV10 at one k-point, without spin. A cell counts as relaxed if no force is over 0.15 eV/Å. A learned potential proposes how the ions follow a strain or a field, and directions in which it slides are pinned. That can leave one cell's modulus a fifth too high. The moduli are Voigt's averages, an upper bound. Neighbours are counted within 1.32 times the cation's usual distance to its three nearest anions, and their means are over the cations. The mean bond length averages each kind of bond's median. The formation energy is from the elements' crystals and molecules, whose runs had their own cutoff and k-meshes, with no correction. The electrons' responses are plain r²SCAN's. ε∞ and the Born charges are from our DFT code, by perturbation theory on a 3×3×3 mesh, and the ions' part of κ from its r²SCAN+rVV10 forces at one k-point. For the charges and the ions' part, our DFT code first relaxed each cell's atoms and volume again, in r²SCAN+rVV10. ε∞, the other values and any relaxed structure shown are of the cells as VASP had relaxed them. The spectrum is VASP's, of independent electrons on a 2×2×2 mesh, with the empty bands raised by HSE06's shift. Tauc's line is fitted where α is 30,000 to 200,000 per cm, and no gap is given where it ends well below the cells' lowest transitions. The index is at 633 nm, from our DFT code's ε∞, with that spectrum's dispersion.", "check_against_measurements": {"summary": "Against measurements on dense films and bulk glasses of oxides and oxynitrides, this method's mean error, and its root-mean-square error in a change, were: density 1% low and 5% (45 cases); Young's modulus 18% low and 21% (29 cases); index 1% high and 3% (34 cases); dielectric constant κ 3% low and 37% (76 cases); Tauc gap 13% low and 23% (31 cases, and 1 with no value). Over amorphous materials of all sorts, they were 1% high and 2% for 50 bond lengths, and 1% high and 13% for 53 coordination numbers. No formation energy or thermal conductivity was compared. Those cases had ε∞, the Born charges and the forces from VASP, so the index and κ with our DFT code's haven't been compared with measurements.", "properties": {"density": {"bar": "met", "least_change_taken_as_resolved": "12%"}, "Young's modulus": {"bar": "missed, with an error in a change of 21% (23% among films), against a bar of 11% and 64% for predicting no change", "least_change_taken_as_resolved": "26%"}, "refractive index": {"bar": "missed, with an error in a change of 4.1% among films, against a bar of 3.5% and 19% for predicting no change", "least_change_taken_as_resolved": "7%"}, "dielectric constant κ": {"bar": "missed, with an error in a change of 37% (45% among films), against a bar of 15% and 90% for predicting no change", "least_change_taken_as_resolved": "57%"}, "Tauc gap": {"bar": "missed, with an error in a change of 23%, against a bar of 9% and 39% for predicting no change", "least_change_taken_as_resolved": "26%"}, "mean bond length": {"bar": "missed, with an error in a change of 2.7% among films, against a bar of 2% and 22% for predicting no change", "least_change_taken_as_resolved": "4%"}, "mean coordination number": {"bar": "missed, with an error in a change of 13% (15% among films), against a bar of 10% and 69% for predicting no change", "least_change_taken_as_resolved": "17%"}}}, "density_g_per_cm3": {"mean": 4.895, "standard_error": 0.053, "cells": 6}, "youngs_modulus_gpa": {"mean": 49.159, "standard_error": 1.706, "cells": 6}, "refractive_index": {"mean": 1.813, "standard_error": 0.007, "cells": 4}, "static_dielectric_constant": {"mean": 8.845, "standard_error": 0.26, "cells": 4}, "tauc_gap_ev": {"mean": 4.551, "standard_error": 0.067, "cells": 4}, "mean_coordination": {"mean": 4.29, "standard_error": 0.026, "cells": 6}, "mean_bond_length_angstrom": {"mean": 1.877, "standard_error": 0.007, "cells": 6}, "formation_energy_ev_per_atom": {"mean": -1.658, "standard_error": 0.004, "cells": 6}, "reuss_lower_bound_on_youngs_modulus_gpa": 42.978, "neighbours": {"Bi": {"O": {"number": 4.818, "median_distance_angstrom": 2.254}}, "Ge": {"O": {"number": 4.147, "median_distance_angstrom": 1.758}}, "O": {"Bi": {"number": 0.541, "median_distance_angstrom": 2.254}, "Ge": {"number": 1.724, "median_distance_angstrom": 1.758}}}, "spectrum": {"note": "Near and below the gap it includes the defect states that so fast a quench leaves.", "photon_energy_ev": [3.6, 4.1, 4.6, 5.1, 5.6, 6.1, 6.6, 7.1, 7.6], "epsilon_2": [0.0, 0.001, 0.037, 0.382, 1.235, 2.213, 2.701, 2.79, 2.711]}, "notes_on_the_results": {"remarks": ["HSE06's highest filled and lowest empty levels at Γ, which may be a defect's, lie 4.73, 4.85, 4.55, 4.18 eV apart in the cells. It puts the six levels on each side of the gap 1.02 eV further apart, on average, than r²SCAN does.", "The cells' own indices are 1.811, 1.806, 1.833, 1.801, and those cells' mean density is 4.841 g/cm³."]}, "run_times": ["r²SCAN response to a field in our DFT code, 8 runs (96 to 101 atoms): 29 to 41 s each on one H100.", "r²SCAN+rVV10 relaxation in our DFT code, 4 runs (96 to 101 atoms): 73 to 187 s each on 8 vCPUs (Intel Xeon).", "r²SCAN+rVV10 force constants in our DFT code, along moves proposed by the learned potential PET-MAD-S 1.6, 4 runs (96 to 101 atoms): 140 to 257 s each on 8 vCPUs (AMD EPYC, Intel Xeon)."]}